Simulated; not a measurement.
{"formula": "RhSnS4", "space_group": "C2/m", "property": "one free layer's structure and bands, and the energy to peel it off the crystal", "method": {"name": "r²SCAN+rVV10", "program": "dft", "known_error": "Layers with moments or a Hubbard U are all but untested against measurement, and in our tests of r²SCAN+rVV10 on others its exfoliation energies lay within the wide scatter of measurements for three crystals and 35% under the one measurement for a fourth, and of gapless layers only graphene has been compared, whose work function it put 0.3 eV too low."}, "notes": ["The layer's values leave out spin–orbit coupling.", "r²SCAN can give a metal moments that the real one lacks, so the layer's may be false, and so may the bands that it has with them.", "The shortest contact between the crystal's layers is S–S.", "The layer was relaxed with about 14 Å of vacuum between its images, keeping its symmetry, and wasn't tested for distortions or unstable vibrations. Its cell is converged to about 0.3% by its stress, with any steps made between relaxations in fixed cells.", "The space group and the ground state are the bulk crystal's, as are the sizes of the errors in the later notes, though their warnings about the method hold for the layer too."], "caution": "Some of these results are doubtful; see the notes after them.", "values": {"exfoliation_energy_meV_per_Å2": 26.6, "exfoliation_energy_meV_per_atom": 99, "exfoliation_energy_from_a_better_stacking_meV_per_Å2": 33.1, "layer_band_gap_eV": 0.0, "layer_states_at_fermi_level_per_eV_per_atom": 0.58, "layer_work_function_eV": 6.67, "layer_magnetic_order": "ferromagnetic", "layer_net_moment_μB_per_formula_unit": 0.74, "layer_thickness_between_outermost_nuclei_Å": 2.83, "layer_strain_when_freed_percent": {"least": -1.6, "greatest": -1.0}, "layer_spacing_in_the_crystal_Å": 5.35, "shortest_contact_between_layers_Å": 3.36}, "structure": {"free_layer": {"layer_group_in_its_standard_setting": "p2/m11", "cell": {"a": 3.493, "b": 6.248, "gamma": 90.0}, "columns": ["element", "x", "y", "height_Å", "moment_within_its_sphere_μB"], "atoms": [["Rh", 0.0, 0.0, 0.0, 0.2], ["Sn", 0.5, 0.5, 0.0, 0.0], ["S", 0.0, 0.302, -1.415, 0.08], ["S", 0.5, 0.8463, -1.311, 0.1], ["S", 0.5, 0.1537, 1.311, 0.1], ["S", 0.0, 0.698, 1.415, 0.08]], "relaxed_in": "r²SCAN+rVV10"}, "bulk_crystal": {"cell": {"a": 10.99, "b": 3.549, "c": 6.312, "beta": 103.25}, "sites": [["Rh", "2a", 0, 0, 0], ["Sn", "2d", 0, 0.5, 0.5], ["S", "4i", 0.1284, 0, 0.3554], ["S", "4i", 0.3804, 0, 0.1]], "relaxed_in": "r²SCAN+rVV10", "starting_structure": "a calculated one from the Alexandria database"}}, "ground_state": {"method": "r²SCAN+rVV10", "program": "dft", "energy_above_hull_meV_per_atom": 104, "magnetic_order": "none"}, "notes_on_the_results": {"notes": ["By an estimate from runs of rigid layers, the crystal would gain 6.5 meV/Å² by sliding its layers to another stacking.", "Unlike the crystal, the free layer has moments, from a start with parallel spins, which alone was tried."]}, "run_times": {"this_property": ["r²SCAN+rVV10 single point, 11 runs (6 atoms): from 10 s (144 k-points, spin-polarised, cell with vacuum) to 46 s (1,872 k-points) on 16 vCPUs, summing to 4.0 min.", "r²SCAN+rVV10 single point (6 atoms, 144 k-points, cell with vacuum): 34 s on 4 vCPUs (Intel Xeon).", "r²SCAN+rVV10 relaxation in a fixed cell, 4 runs (6 atoms, 144 k-points, spin-polarised, cell with vacuum, 4 steps): 11 to 17 s each on 16 vCPUs (AMD EPYC), summing to 55 s.", "r²SCAN+rVV10 single point with band energies (6 atoms, 144 k-points, bands at 182 k-points, spin-polarised, cell with vacuum): 14 s on 16 vCPUs (AMD EPYC).", "Together these used 84 vCPU-minutes."]}}